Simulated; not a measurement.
{"formula": "Mg6In2Sn", "space_group": "P4_2/mnm", "property": "optical response and colour of a metal", "method": {"name": "r²SCAN", "program": "dft", "known_error": "In our tests on 21 metals, its reflectance near 633 nm missed the measured one by 4 percentage points in the median, but by 19 to 28 in copper, TiN and AuAl₂, and in an earlier test by 38 in VN."}, "notes": ["The spectrum is that of independent particles, without local fields or spin–orbit coupling. The free electrons' damping isn't calculated, but taken as 0.1 eV. The transitions between bands are smeared by 0.1 eV, and their lifetimes, which would smooth peaks and dips, are left out.", "A reflectance is a flat surface's at normal incidence, and the colour is that of its mirror reflection in daylight. They and ε are means over polarisations. The film is free-standing and has that mean ε, and the sunlight is AM1.5G. The sphere is far smaller than the wavelength, and a value for a range is a mean over photon energy.", "The lowest plasmon is taken as the first energy at which ε₁ rises through zero with an ε₂ under 2, or under 5 if that zero is sharp. The strongest peak of energy loss can lie far higher. Over 8 eV ε₁ often grazes zero, so the plasmon can be many eV wide, and another zero could have counted. Its energy hasn't been tested against measurement."], "structure": {"cell": {"a": 9.515, "c": 4.534}, "sites": [["Mg", "4f", 0.347, 0.347, 0], ["Mg", "8i", 0.0104, 0.3326, 0], ["In", "4g", 0.3146, 0.6854, 0], ["Sn", "2a", 0, 0, 0]], "relaxed_in": "r²SCAN", "starting_structure": "a calculated one from the Alexandria database"}, "values": {"unscreened_plasma_energy_of_free_electrons_eV": 6.24, "least_unscreened_plasma_energy_over_polarisations_eV": 6.13, "polarisation_of_plasmon_and_onset": "none, as they are those of the mean ε", "lowest_plasmon_eV": 11.77, "interband_onset_eV": null, "reflectance_percent": {"450 nm": 86, "550 nm": 85, "633 nm": 85, "650 nm": 84}, "permittivity_at_633_nm": {"ε1": -33, "ε2": 20}, "interband_ε2": {"0.5 eV": 146, "0.75 eV": 89, "1 eV": 58, "1.25 eV": 48, "1.5 eV": 39, "2 eV": 18, "3 eV": 5.4, "5 eV": 1.3}, "plasmonic_quality_−ε1/ε2_at_633_nm": 1.7, "colour_CIELAB": {"L*": 94, "a*": 0, "b*": -1, "C*": 1}, "sunlight_absorbed_by_an_opaque_piece_percent": 15, "daylight_through_a_10_nm_film_percent": 16, "width_of_hyperbolic_range_eV": 0.0, "absorption_of_a_small_sphere_in_water_um2_per_um3": {"400 to 700 nm": 5.9, "700 to 1350 nm": 1.7}, "mean_interband_ε2_from_800_to_2500_nm": 69}, "ground_state": {"method": "r²SCAN", "program": "dft", "energy_above_hull_meV_per_atom": 80, "magnetic_order": "none"}, "notes_on_the_results": {"notes": ["The free electrons' plasma energy is 6.24 eV (6.1 across c and 6.4 along c). With the transitions between bands, the lowest plasmon lies at 11.77 eV, where the mean ε₁ rises through zero and ε₂, with the free electrons' part, is 0.09.", "The mean ε₂ of the transitions between bands is already over 1 at 0.3 eV, the lowest energy that is looked at, so no onset is given. A clear window, in which it stays under 1 just above the plasmon, is looked for only where the plasmon lies under 5 eV.", "The absorption of a small sphere of it in water has no strong, clear peak between 0.5 and 5 eV, but rises to 139 μm² per μm³ by 5 eV. The sphere's plasmon needs ε₁ near −3.5 and a small ε₂."]}, "run_times": {"this_property": ["r²SCAN single point with independent-particle optics (18 atoms, 160 k-points, 80-point k-mesh for the optics, 219 bands, k·p interpolation between the k-points): 4.4 min on 4 vCPUs (Intel Xeon)."]}}